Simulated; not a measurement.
{"formula": "Sn2P2S6", "space_group": "Pc", "property": "the gap and the moments in a hybrid functional", "method": {"name": "a hybrid functional, starting from the crystal as relaxed in r²SCAN", "program": "dft", "settings": {"hybrid": "PBE0"}, "run_in": "PBE0", "as_run": ["The DFT code calculated the crystal as relaxed in r²SCAN, with no atom moved, in PBE0, which has 25% exact exchange at every range, with the rest of exchange and correlation from PBE."], "in_general": "Bands and any moments are made self-consistent in the hybrid from the ground state's magnetic order, with atoms held and without spin–orbit coupling. The less a crystal screens, the more exact exchange it needs. In our tests against 125 nonmagnetic solids' measured gaps, HSE06 was mostly nearer where PBE0 gave under 5 eV, which averaged 0.5 too wide. PBE0 was nearer above. Beyond 6.5 eV both fell short. The DFT code gives the levels and the moments, and our own scripts find the band edges among them."}, "notes": ["The DFT code calculated the crystal as relaxed in r²SCAN, with no atom moved, in PBE0, which has 25% exact exchange at every range, with the rest of exchange and correlation from PBE."], "values": {"band_gap_by_PBE0_in_eV": 3.48}, "structure": {"cell": {"a": 6.601, "b": 7.577, "c": 11.885, "beta": 123.88}, "sites": [["Sn", "2a", 0, 0.1042, 0], ["Sn", "2a", 0.4599, 0.3623, 0.5175], ["P", "2a", 0.08, 0.3628, 0.6414], ["P", "2a", 0.3289, 0.1435, 0.7708], ["S", "2a", 0.101, 0.0527, 0.2494], ["S", "2a", 0.3121, 0.4507, 0.1524], ["S", "2a", 0.4889, 0.0681, 0.6723], ["S", "2a", 0.5569, 0.2309, 0.9612], ["S", "2a", 0.8575, 0.2513, 0.4562], ["S", "2a", 0.905, 0.4525, 0.726]], "relaxed_in": "r²SCAN", "starting_structure": "a measured one from the Crystallography Open Database"}, "notes_on_the_results": {"notes": ["Band gap (PBE0): 3.48 eV, indirect, from a point near k = (0.06, 0.29, −0.07) to a point near k = (0.5, 0.21, −1). The least direct gap is 3.57 eV, at the zone-boundary point k = (0.5, 0, −1). r²SCAN's own gap is 2.38 eV, and its least direct gap is 2.45 eV. Here k is in the reciprocal axes of the conventional cell."]}, "run_times": {"this_calculation": ["PBE0 single point with band energies (20 atoms, 24 k-points, bands at 9 k-points): 79 s on 32 vCPUs (Intel Xeon)."]}}